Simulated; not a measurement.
{"formula": "Y5SeS5", "space_group": "C2/m", "property": "Bader charges", "method": {"name": "r²SCAN, with Bader's analysis of the density", "program": "our DFT code", "known_error": "In our tests on over 100 crystals, our DFT code's and VASP's mean charges of an element differed by 0.01 e in the median, and by about 0.3 e at most, in perchlorates, where our DFT code's match a calculation with all the electrons."}, "notes": ["Sites are numbered by element in the order of the structure's list, and are given only where an element's atoms differ by 0.05 e or more.", "A Bader charge is not an oxidation state: in a salt it's usually smaller, and in an alloy it also counts how the atoms share the space.", "Our own script averages the atoms' charges, and gives any maximum of the density on a bond between two like atoms of a non-metal or metalloid to those atoms.", "Electrons between the atoms, as in an electride, count as an atom's unless the density has a maximum there."], "structure": {"cell": {"a": 12.426, "b": 5.556, "c": 7.875, "beta": 108.24}, "sites": [["Y", "2a", 0, 0, 0], ["Y", "4i", 0.3322, 0, 0.6561], ["Y", "4i", 0.3378, 0, 0.1794], ["Se", "2b", 0, 0.5, 0], ["S", "2d", 0, 0.5, 0.5], ["S", "4i", 0.1666, 0, 0.3314], ["S", "4i", 0.1723, 0, 0.8413]], "relaxed_in": "r²SCAN", "starting_structure": "a calculated one from the Alexandria database"}, "values": {"mean_charges_e": {"Y": 1.84, "Se": -1.64, "S": -1.51}, "charges_of_unlike_sites_e": {"Y1": 1.79, "Y2": 1.84, "Y3": 1.86, "S1": -1.45, "S2": -1.54, "S3": -1.51}, "mean_basin_volumes_Å3": {"Y": 15.1, "Se": 29.9, "S": 30.4}}, "ground_state": {"method": "r²SCAN", "program": "our DFT code", "energy_above_hull_meV_per_atom": 33, "magnetic_order": "none"}, "run_times": {"this_property": ["Our DFT code, r²SCAN single point with Bader charges (11 atoms, 405 k-points): 16 s on 16 vCPUs (AMD EPYC)."]}}